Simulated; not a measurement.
{"formula": "ScRhCu4", "space_group": "F-43m", "property": "orbital make-up of the electronic states", "method": {"name": "r²SCAN, with Löwdin's projections of the states", "program": "our DFT code", "known_error": "In our tests on 61 crystals, our DFT code and VASP agreed within 0.05 eV on a centre and 1 point on a share nine times in ten, but another choice of orbitals often changes a share by 10 to 60% of itself, and typically moves a centre by 0.1 eV, or by 0.3 for an early metal's d and 0.7 for a metal's p."}, "notes": ["Our DFT code projects the states on free atoms' orbitals, made orthogonal by Löwdin's method, and our own script averages over energy, so counts and shares are approximate.", "A shell's centre is the mean energy of the middle 80% of its filled states, over all its element's atoms, and its marks are the means around their 10% and 90% points. Its count includes its share of the bonds, so a formally empty shell has one too.", "Energies are from the Fermi level, and states are counted down to −12 eV, or −17 for Sc 3d. A shell may have gaps between its marks, so its centre is a mean and needn't be a level. Weight in a distant band can pull a mark far out, and the centre too.", "Densities of states are of both spins, and are converged to about 5%, except beside narrow peaks and in dips. Those at the Fermi level are averaged over about 0.1 eV, so beside a steep edge they take in its tail.", "The rest of the states lies in shells that aren't named, such as most elements' outer s, or in no orbital, as between the atoms. Most metals' empty p shells aren't projected on, so their neighbours' counts and shares take in part of that weight.", "The d shell of Sc is wide enough to take in part of the neighbours' states, so its weight in the filled states and at the Fermi level can be too high."], "structure": {"cell": {"a": 6.816}, "sites": [["Sc", "4a", 0, 0, 0], ["Rh", "4c", 0.25, 0.25, 0.25], ["Cu", "16e", 0.6245, 0.6245, 0.6245]], "relaxed_in": "r²SCAN", "starting_structure": "a calculated one from the Alexandria database"}, "values": {"filled_shells": {"Sc 3d": {"electrons_per_atom": 1.9, "centre_eV": -2.52, "lower_mark_eV": -5.2, "upper_mark_eV": -0.3}, "Rh 4d": {"electrons_per_atom": 8.6, "centre_eV": -1.92, "lower_mark_eV": -4.2, "upper_mark_eV": -0.8}, "Cu 3d": {"electrons_per_atom": 9.7, "centre_eV": -3.28, "lower_mark_eV": -4.6, "upper_mark_eV": -1.8}}, "states_at_the_fermi_level_per_eV_per_atom": 0.61, "mean_states_per_eV_per_atom_in_ranges_from_the_fermi_level": {"−1.5 to 0 eV": 1.05, "−0.3 to 0 eV": 0.51, "0 to 0.3 eV": 0.82, "0 to 1.5 eV": 0.44}, "shares_at_the_fermi_level_percent": {"Sc 3d": 30, "Rh 4d": 19, "Cu 3d": 16, "the rest": 35}, "states_at_the_fermi_level_per_eV_per_atom_of_its_element": {"Sc 3d": 1.11, "Rh 4d": 0.69, "Cu 3d": 0.15}}, "ground_state": {"method": "r²SCAN", "program": "our DFT code", "energy_above_hull_meV_per_atom": 74, "magnetic_order": "none"}, "notes_on_the_results": {"notes": ["Within 1.5 eV of the Fermi level the density of states, per eV and atom and averaged over about 0.1 eV, is highest (2.70) at −1.25 eV. It stays above half of that from −1.53 to −1.02 eV, which reaches beyond those 1.5 eV. Within 1.5 eV of the Fermi level it is lowest (0.062) at the upper end of that range."]}, "run_times": {"this_property": ["Our DFT code, r²SCAN single point with density of states (6 atoms, 9×9×9 k-mesh, 17×17×17 k-mesh for the density of states): 25 s on 4 vCPUs (AMD EPYC)."]}}